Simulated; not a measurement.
{"formula": "TiCuGe", "space_group": "Pnma", "property": "dilute substitutional solute", "of": {"solute": "Rh"}, "method": {"name": "r²SCAN supercell, relaxed in a fixed cell and corrected for its strain", "program": "dft", "known_error": "In pure non-magnetic metals, plain r²SCAN missed 22 measured heats of solution by 0.13 eV on average and up to 0.5, 32 changes of volume by 0.6 Å³ and up to 3.8, with transition metals' the worst, and 18 bindings with a vacancy by 0.07 eV and up to 0.2, and all three heats at saturation were 0.3 to 0.7 eV too high; no compound was checked."}, "notes": ["One atom of Rh took the place of one of Cu or Ti or Ge in a supercell of 48 atoms that repeats every 9.6 Å, and the atoms were relaxed in the fixed cell. Each of three unlike sites was calculated.", "The remaining notes are on the crystal's structure and ground state.", "A real form can lie above another if it is made at high pressure or temperature. DFT can also misrank two forms, as r²SCAN puts rutile above anatase, and hcp Co above bcc."], "structure": {"cell": {"a": 6.263, "b": 3.799, "c": 7.246}, "sites": [["Ti", "4c", 0.0212, 0.25, 0.1847], ["Cu", "4c", 0.1526, 0.25, 0.5672], ["Ge", "4c", 0.2632, 0.25, 0.8832]], "relaxed_in": "r²SCAN", "starting_structure": "a calculated one from the Materials Project"}, "values": {"replaces": "Cu", "heat_of_solution_from_its_element_eV": -1.19, "chemical_potential_of_the_replaced_atom_for_that_heat_from_its_element_eV": -0.05, "heat_of_solution_at_saturation_eV": -0.02, "change_of_volume_Å3_per_solute_atom": 2.5}, "ground_state": {"method": "r²SCAN", "program": "dft", "energy_above_hull_meV_per_atom": 22, "magnetic_order": "none"}, "notes_on_the_results": {"notes": ["Its heat of solution on Cu is −1.19 eV, counted from fcc Rh (space group Fm-3m), so dissolving it gives off heat. That is for the growth of the host that favours the solute most, with a chemical potential, counted from the element at 0 K, of −0.05 eV for Cu, in equilibrium with elemental Ge and solid Ti₅Ge₄ from the Materials Project. The heat would be −0.54 eV on Ti and 0.54 eV on Ge, in the growth that favours each. So those differences needn't be site preferences. The Rh prefers the site of Cu to that of Ti by 0.70 eV where the host is grown poorest in Cu, the site of Cu to that of Ti by 0.60 eV where it is poorest in Ti, and the site of Cu to that of Ti by 0.87 eV where it is poorest in Ge. At saturation the heat on Cu is −0.02 eV, with chemical potentials, counted from the elements at 0 K, of −1.12 eV for Rh and 0.00 eV for Cu, in equilibrium with solid TiRhGe from the Materials Project. With little or no cost even then, it may dissolve far beyond the dilute limit, or form a compound that isn't listed.", "With the Rh on Cu, relaxing moves the nearest atoms: 4 Ge by 0.06 Å outwards on average; 2 Ti by 0.01 Å inwards. The Rh ends 0.10 Å off the site, and as nearest neighbours has 4 Ge at 2.44 to 2.48 Å, 3 Ti at 2.76 to 2.85 Å and 2 Cu at 2.78 Å. By the cell's stress and the host's bulk modulus, each atom of Rh would swell the crystal by 2.5 Å³, or 17% of a mean atom's volume. The Rh has next to no moment.", "On Ti the Rh would change the volume by −2.4 Å³, and has 5 Ge at 2.55 to 2.78 Å and 6 Cu at 2.87 to 2.98 Å. On Ge it would change the volume by +2.2 Å³, and has 5 Ti at 2.45 to 2.68 Å and 4 Cu at 2.48 to 2.56 Å.", "No site between the atoms was calculated. Each cell was relaxed again after the Rh had been pushed 0.3 Å off its place, so that no symmetry could hold it. That gained no more than 0.02 eV. A lower form may still have been missed. Zero-point motion and the entropy of vibrations are left out.", "The remaining notes are on the crystal's structure and ground state.", "The crystal lies 22 meV per atom above another structure of this formula, one built by analogy with a form of HfCuGe, in space group I4/mmm."]}, "run_times": {"this_property": ["Choice of a supercell: 2 s on 16 vCPUs (AMD EPYC).", "r²SCAN single point (12 atoms, 864 k-points): 95 s on 4 vCPUs (AMD EPYC 7R43).", "r²SCAN single point, 8 runs: from 14 s (12 atoms, 864 k-points) to 2.3 min (48 atoms, 6×6×6 k-mesh) on 16 vCPUs (AMD EPYC), summing to 10 min.", "r²SCAN relaxation in a fixed cell, 9 runs (48 atoms, 3×3×3 k-mesh): from 26 s (4 steps) to 64 s (5 steps) on 16 vCPUs (AMD EPYC), summing to 6.6 min.", "Together these used 4.5 vCPU-hours.", "Its runs, timed or not, include those on the perfect crystal, but not any shared ones behind its elements' energies and its competing phases."]}}